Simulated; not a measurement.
{"what": "The passage of one Cs atom through monolayer 1H-MoS₂ with no defect.", "series": ["Metals through monolayer 1H-MoS₂ with no defect (the metal changes)", "Cs through openings in monolayer 1H-MoS₂ (the opening changes)", "Cs through sheets with no defect (the sheet changes)"], "method": "Plane-wave PAW DFT in our DFT code, with a smooth cutoff about 450 eV, Gaussian smearing of 0.01 eV, a dipole correction and a search for lower electronic states at each minimum and top. Structures, and every value that names no other method, are from r²SCAN+rVV10 on Γ alone, at its own lattice constant. The values of HSE06+rVV10, rev-vdW-DF2, RPBE are single points at those structures, and not their own minima or saddles. HSE06's rVV10 has our DFT code's own fitted damping. RPBE has no dispersion. Each value under energies includes the change that r²SCAN+rVV10 gave on a Γ-centred 3×3 k-mesh. The periodic cell is neutral, with one guest, and the sheet free-standing, with no substrate, metal film or field. Energies are static, with no zero-point or thermal terms, and with collinear spin and no spin–orbit coupling.", "search": "The learned potential PET-MAD-S 1.6 proposed the structures: it dropped the atom on up to ten spots of each face (or of one, where they're alike) and put it at 16 random places in the sheet, all within 2.4 Å of the cell's middle, and relaxed 4 ways through, of which 2 had their minima relaxed in DFT. The minima and tops given here were then relaxed in r²SCAN+rVV10, with every atom free and the cell fixed, the tops by a climbing elastic band. The atom was also dropped on any of the usual sites that those lacked in r²SCAN+rVV10 itself. The path is the lowest over all those hops, which may be joined through copies by symmetry. Hops that looked far lower than the highest weren't climbed. No path was tried on which the atom stays behind in place of one of the sheet's, so a lower route may exist. The landings and the path were chosen on the coarser k-mesh. In choosing the deepest minimum, one more within 0.15 eV of the lowest was also compared on the finer one.", "lab_check": "The barriers are unchecked, as we found no measured one for a metal's passage through a known opening. Against related measurements, mostly on supported sheets or bulk crystals, r²SCAN+rVV10 missed two of our marks. Taking a top under the free atom's energy plus 0.3 eV as passable, it gave 4 of 5 reported outcomes (3 of them inferred with DFT's help), but not the only one that was blocked, Au at bilayer silica. For K on graphene it gave a binding 46% (0.46 eV) stronger, and a height just over 7% lower, than those on graphite, against marks of 25% and 7%. It met our marks on 6 bond lengths in graphene's holes (1.2% off on average; 4 are EXAFS fits of N-doped carbon powders) and on adatoms' sites and magnetism (5 of 6 right, but not Co's site).", "known_errors": "The search can miss a lower path or minimum. A second one, with other random starts and twice the effort, moved 5 of 58 random cases' barriers by over 0.1 eV: one down by 0.4 eV (53%), and four up by 8 to 14%. Another learned potential led DFT to a barrier over 0.1 eV lower in 2 of 27 (by 4 to 5%), and to such a deeper minimum in 1 of 28 (by 7% of its binding). Cells about twice as large moved 10 barriers by 0.05 eV on average (1.5% of their mean, but 45% of the smallest), and their binding energies by up to 7%, though the cases that depend most on the k-mesh weren't among them. In 4 cases VASP, on the same structures, differed by up to 0.02 eV in the barrier (at most 8%) and up to 0.13 eV in the binding energy (29% of that one).", "definitions": "A minimum counts if the guest has pulled none of the sheet's atoms from its place, or else only where no other was found. A landing is the lowest such one that an atom dropped from that side relaxed into, which can lie within the sheet, or at which the proposed paths stopped at over 2.1 Å from the middle on that side, if the way from there has the same top. A barrier is the path's top over that landing, so it leaves out the energy to get away again afterwards. The binding energy is the free atom's and the empty sheet's, less that of the deepest minimum that counts, which needn't lie on the path. A height is over the sheet's middle plane, as that lies about the atom. The solid metal is bcc Cs.", "empty_sheet": {"cell": "Mo27S54", "unstrained_lattice_constant_A": 3.172, "faces_are_alike": true, "widest_straight_channel_radius_to_the_nuclei_A": 1.83, "cell_moment_muB": {"r²SCAN+rVV10": 0.0, "HSE06+rVV10": 0.0, "rev-vdW-DF2": 0.0, "RPBE": 0.0}, "highest_filled_and_lowest_empty_level_from_the_upper_vacuum_eV": {"r²SCAN+rVV10": [-6.17, -4.39], "HSE06+rVV10": [-6.45, -4.27]}}, "free_atom_moment_muB": {"r²SCAN+rVV10": 1.0, "HSE06+rVV10": 1.0, "rev-vdW-DF2": 1.0, "RPBE": 1.0}, "energies": {"barrier_from_above_eV": {"r²SCAN+rVV10": 14.05, "HSE06+rVV10": 13.24, "rev-vdW-DF2": 13.4, "RPBE": 14.12}, "binding_energy_eV": {"r²SCAN+rVV10": 2.18, "HSE06+rVV10": 2.18, "rev-vdW-DF2": 1.84, "RPBE": 1.38}, "top_over_the_free_atom_eV": {"r²SCAN+rVV10": 11.87, "HSE06+rVV10": 11.06, "rev-vdW-DF2": 11.56, "RPBE": 12.74}, "deepest_minimum_over_the_solid_metal_eV": {"r²SCAN+rVV10": -1.4}, "top_over_the_solid_metal_eV": {"r²SCAN+rVV10": 12.65}}, "agreement": {"barrier_from_above": "The 4 functionals span 0.88 eV (6% of r²SCAN+rVV10's value), and agree on the sign.", "binding_energy": "The 4 functionals span 0.80 eV (37% of r²SCAN+rVV10's value), and agree on the sign.", "top_over_the_free_atom": "The 4 functionals span 1.68 eV (14% of r²SCAN+rVV10's value), and agree on the sign."}, "rates": {"about": "log₁₀ of the passages a second of an atom at the upper landing, by Arrhenius's law with an assumed, and not calculated, attempt frequency of 10¹³ per second. It leaves out getting away on the far side, and the atom's leaving by easier ways.", "at_100_C": {"r²SCAN+rVV10": -176.8, "HSE06+rVV10": -165.8, "rev-vdW-DF2": -168.0, "RPBE": -177.7, "spread_in_decades": 11.9}, "at_400_C": {"r²SCAN+rVV10": -92.2, "HSE06+rVV10": -86.1, "rev-vdW-DF2": -87.3, "RPBE": -92.7, "spread_in_decades": 6.6}}, "landing_from_above": {"height_A": 4.4, "nearest_neighbours_A": {"S": [3.4, 3.41, 3.41]}, "guest_hirshfeld_moment_muB": 0.0, "guest_bader_charge_e": 0.91, "largest_move_of_a_sheet_atom_A": 0.02, "cell_moment_muB": {"r²SCAN+rVV10": 1.0, "HSE06+rVV10": 1.0, "rev-vdW-DF2": 1.0, "RPBE": 1.0}, "about_the_moments": "On the finer k-mesh r²SCAN+rVV10 gives the cell 0.56 μB, so these moments, and the splitting of any levels, come partly from the coarser one.", "highest_filled_and_lowest_empty_level_from_the_upper_vacuum_eV": {"r²SCAN+rVV10": [-3.18, -3.11], "HSE06+rVV10": [-3.27, -2.99]}}, "top_of_the_path": {"height_A": -0.0, "nearest_neighbours_A": {"Mo": [2.45, 2.86, 2.86, 3.4, 3.4], "S": [2.73, 2.73, 3.1, 3.1, 3.1, 3.1, 3.58]}, "guest_hirshfeld_moment_muB": 0.08, "guest_bader_charge_e": 0.58, "sheet_bonds_opened": ["Mo–S from 2.40 to 4.81 Å", "Mo–S from 2.40 to 4.81 Å"], "sheet_bonds_made": ["Mo–S from 3.98 to 2.45 Å", "Mo–S from 3.98 to 2.45 Å"], "largest_move_of_a_sheet_atom_A": 1.69, "cell_moment_muB": {"r²SCAN+rVV10": 1.0, "HSE06+rVV10": 1.0, "rev-vdW-DF2": 1.0, "RPBE": 1.0}, "highest_filled_and_lowest_empty_level_from_the_upper_vacuum_eV": {"r²SCAN+rVV10": [-5.3, -4.92], "HSE06+rVV10": [-5.64, -4.88]}, "energy_of_bending_the_sheet_alone_eV": 9.98}, "path": {"about": "From above to below, in r²SCAN+rVV10, without the finer mesh. Energies count from the landing from above, and the images' include the smearing's entropy.", "steps": [{"minimum_eV": 0.0, "height_A": 4.4, "nearest_neighbours_A": {"S": [3.4, 3.41, 3.41]}}, {"hop": "climbed", "top_eV": 14.09, "images_height_A": [4.4, 3.72, 2.6, 1.23, -0.0, -1.27, -2.75, -3.91, -4.4], "images_eV": [0.0, 2.75, 9.15, 12.76, 14.09, 12.68, 8.69, 3.29, 0.0], "images_cell_moment_muB": [1.0, 1.0, 1.0, 1.0, 1.0, 1.0, 1.0, 1.0, 1.0]}, {"minimum_eV": 0.0, "height_A": -4.4, "nearest_neighbours_A": {"S": [3.4, 3.41, 3.41]}}], "higher_paths_tops_eV": [15.23]}, "structures": {"about": "Cartesian positions in Å, from r²SCAN+rVV10, of the guest and of 24 of the sheet's atoms about its way.", "cell": [[14.276, 8.242, 0.0], [-14.276, 8.242, 0.0], [0.0, 0.0, 17.0]], "empty": ["Mo 3.17 1.83 0.00", "Mo 0.00 1.83 0.00", "S 1.59 0.92 1.56", "S 1.59 0.92 -1.56", "S 0.00 3.66 1.56", "S 0.00 3.66 -1.56", "Mo -3.17 -3.66 0.00", "S -1.59 -4.58 1.56", "S -1.59 -4.58 -1.56", "Mo 0.00 -3.66 0.00", "S 1.59 -4.58 1.56", "S 1.59 -4.58 -1.56", "Mo -1.59 -0.92 0.00", "S 0.00 -1.83 1.56", "S 0.00 -1.83 -1.56", "Mo 1.59 -0.92 0.00", "S 3.17 -1.83 1.56", "S 3.17 -1.83 -1.56", "Mo -4.76 -0.92 0.00", "S -3.17 -1.83 1.56", "S -3.17 -1.83 -1.56", "Mo -3.17 1.83 0.00", "S -1.59 0.92 1.56", "S -1.59 0.92 -1.56"], "landing_from_above": ["Cs -1.58 -0.92 4.40", "Mo 3.18 1.83 0.00", "Mo 0.01 1.84 0.00", "S 1.59 0.92 1.56", "S 1.59 0.92 -1.55", "S 0.00 3.67 1.55", "S 0.00 3.66 -1.55", "Mo -3.17 -3.67 0.00", "S -1.59 -4.59 1.56", "S -1.58 -4.59 -1.56", "Mo 0.00 -3.68 0.00", "S 1.59 -4.58 1.55", "S 1.59 -4.58 -1.56", "Mo -1.59 -0.92 0.00", "S 0.02 -1.84 1.54", "S 0.00 -1.83 -1.55", "Mo 1.60 -0.91 0.00", "S 3.18 -1.83 1.55", "S 3.18 -1.83 -1.55", "Mo -4.77 -0.91 0.00", "S -3.19 -1.84 1.54", "S -3.17 -1.83 -1.55", "Mo -3.18 1.84 0.00", "S -1.59 0.93 1.54", "S -1.58 0.92 -1.55"], "top_of_the_path": ["Cs -0.93 -1.29 0.00", "Mo 3.13 1.77 0.00", "Mo -0.01 1.98 0.00", "S 1.53 0.82 1.51", "S 1.53 0.82 -1.51", "S -0.02 3.77 1.56", "S -0.02 3.77 -1.56", "Mo -3.31 -3.73 0.00", "S -1.53 -4.48 1.51", "S -1.53 -4.48 -1.51", "Mo 0.32 -3.87 0.00", "S 1.83 -4.77 1.57", "S 1.83 -4.77 -1.57", "Mo -3.05 -0.07 0.00", "S 0.78 -2.28 1.88", "S 0.78 -2.28 -1.88", "Mo 1.92 -1.09 0.00", "S 3.46 -1.95 1.57", "S 3.46 -1.95 -1.57", "Mo -5.24 -1.14 0.00", "S -3.54 -1.90 1.57", "S -3.54 -1.90 -1.57", "Mo -3.21 2.36 0.00", "S -1.71 1.27 1.57", "S -1.71 1.27 -1.57"]}, "run_times": ["relaxation with r²SCAN+rVV10 in our DFT code (3 atoms): 6 s on 8 vCPUs (AMD EPYC).", "starting structures, relaxed by the learned potential PET-MAD-S 1.6 (81 atoms): 48 s on 4 vCPUs (AMD EPYC).", "r²SCAN+rVV10 relaxations in our DFT code, with searches for lower electronic states, 8 runs (81 to 82 atoms): 88 to 813 s each on 16 vCPUs (AMD EPYC, Intel Xeon).", "a search for resting places and paths, by the learned potential PET-MAD-S 1.6 (82 atoms): 572 s on 8 vCPUs (Intel Xeon).", "r²SCAN+rVV10 climbing elastic band in our DFT code, with a search for lower electronic states at its top, 2 runs (82 atoms): 1,940 to 2,020 s each on 16 vCPUs (AMD EPYC, Intel Xeon).", "single points in our DFT code, with searches for lower electronic states, by r²SCAN+rVV10, rev-vdW-DF2, RPBE, 5 runs (1 to 82 atoms): 65 to 1,736 s each on 16 vCPUs (AMD EPYC, AMD EPYC 9755).", "HSE06+rVV10 single point in our DFT code, started from r²SCAN+rVV10's, with searches for lower electronic states, 4 runs (1 to 82 atoms): 26 to 72 s each on one H200.", "single points in our DFT code, with searches for lower electronic states, by r²SCAN+rVV10 (81 atoms): 215 s on 16 vCPUs (AMD EPYC).", "r²SCAN+rVV10 relaxation of the solid metal in our DFT code (1 atoms): 25 s on 8 vCPUs (Intel Xeon)."]}